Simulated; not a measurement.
{"formula": "Cu2ZnSnSe4", "space_group": "I-42m", "property": "the optical frequencies, with the atoms that move in each", "method": {"name": "lattice dynamics at Γ, starting from the crystal as relaxed in vdW-DF3-opt2", "program": "VASP 6.6.1", "run_in": "vdW-DF3-opt2", "as_run": ["VASP calculated the vibrations at Γ from displacements in vdW-DF3-opt2, for the relaxed crystal."], "in_general": "The harmonic frequencies at the zone centre of the primitive cell are calculated in the ground state's own method and magnetic order, for a metal or an insulator. They leave out the longitudinal shift, anharmonicity and the rest of the zone, so they can't show that a crystal is stable. Against 15 or more crystals' measurements, r²SCAN's and HSE06's highest frequency was typically 2 or 3% off, more if soft. Our DFT code gives the force constants, or VASP the forces on displaced atoms, from which our own scripts take them. The scripts impose the crystal's symmetry and the acoustic sum rule, and find the modes."}, "notes": ["VASP calculated the vibrations at Γ from displacements in vdW-DF3-opt2, for the relaxed crystal."], "structure": {"cell": {"a": 5.717, "c": 11.442}, "sites": [["Cu", "4d", 0, 0.5, 0.25], ["Zn", "2a", 0, 0, 0], ["Sn", "2b", 0, 0, 0.5], ["Se", "8i", 0.2398, 0.2398, 0.1354]], "relaxed_in": "vdW-DF3-opt2", "starting_structure": "a calculated one from the Materials Project"}, "values": {"lowest_optical_vibration_at_Γ_in_cm⁻¹": 52, "highest_vibration_at_Γ_without_the_longitudinal_shift_in_cm⁻¹": 218}, "notes_on_the_results": {"notes": ["Optical vibrations at Γ in cm⁻¹, each with the element that has the largest share of its kinetic energy: 52 (×2, 38% Se), 59 (72% Cu), 74 (34% Sn), 80 (×2, 38% Se), 147 (79% Cu), 151 (×2, 60% Cu), 165 (100% Se), 171 (100% Se), 179 (100% Se), 183 (×2, 49% Se), 194 (×2, 62% Se), 201 (72% Se), 207 (×2, 60% Se), 213 (50% Zn), 218 (57% Se).", "Each element's frequency in cm⁻¹, if one of its atoms moved in every primitive cell, all in step, with the other atoms held, as a root mean square over sites and directions: Cu 132, Zn 147, Sn 146 and Se 161. The root mean square of all the frequencies at Γ, with the three acoustic ones as zero, is 150 cm⁻¹."], "on_the_method": {"caveats": ["This is the stannite ordering. Neutron studies find the kesterite ordering, with Cu and Zn partly mixed."]}}, "run_times": {"this_calculation": ["VASP, vdW-DF3-opt2 forces in one displaced cell for Γ phonons, 10 runs (8 atoms, 432 k-points): 2.8 to 5.9 min each on 16 vCPUs, summing to 46 min."]}}